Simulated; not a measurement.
{"material": "amorphous SiO₂/largely crystalline HfO₂ with an oxide layer of 50% Nd and 50% Sc, at 3.6×10¹⁴ cations/cm²", "family": "thinner and thicker dipole layers between amorphous silica and largely crystalline hafnia", "design": {"dopant": "Sc", "codopant": "Nd", "share": 50, "cations": 4}, "added_cations_1e14_per_cm2": {"Nd": 1.81, "Sc": 1.81}, "method": "Learned potentials made this structure. NEP89 quenched the two films, and PET-MAD relaxed them, and then, with every mass set to 25 u, melted the middle of the stack at 5000 K, held it at 3200 K for 4.5 ps, cooled it to 1400 K in 9 ps and then to 100 K, and relaxed it. r²SCAN in our DFT code at 500 eV (PAW, Γ point, dipole correction) then relaxed it for up to 12 steps, towards 0.12 eV/Å. Atoms tagged 0 stayed where the potentials put them, and those tagged 2 moved as one body. The undoped stacks' and crystalline oxides' values were calculated beforehand in our DFT code, with the same PAW files. A threshold shift is the vacuum step of a blank, which is the same stack with a layer of HfO₂, less this stack's. The learned potential is poor for open 4f shells, so it melted La in place of Nd, and only the DFT relaxation tells the two apart. There Nd is trivalent, with its 4f electrons held in the core, so their levels are left out of the gap. The blank's layer has as many cations as this one. What HSE06 adds to the blank is taken from a blank with eight. No cell was tested for whether bonds still join the silica to the hafnia.", "check_against_measurements": "At this dose the method failed its check. With La, Al and Y, mean shifts from the blank were 0.165 V off, where predicting no shift gives 0.166, though the three came out in the measured order. From the stack with no layer, which wasn't the check's zero, they were 0.05 V off. The measured values were interpolated or scaled from other doses, and the other elements and quantities are unchecked at this one. No measured shift was compared for Nd. Measured with Sc alone, in other stacks: −0.05 V for a whole film of its oxide, with fixed charge taken out (Adachi et al., ECS Transactions 11(4), 157, 2007).", "limits": "There is no silicon channel, gate metal or fixed charge, and the layer was put at the interface by hand. The potentials have no explicit long-range electrostatics. PET-MAD's energies favour large dipoles more than r²SCAN's do, so it probably exaggerates differences between layers. The slab's free faces can set its gap. The melt's height is fixed by an assumed volume for each oxide, which the added thickness mostly repeats.", "note": "This is one small glass. Its step scatters from glass to glass by 0.6 to 1.2 V, depending on the layer, so only the mean of many is a prediction. A state's shares are as our DFT code divides it among the atoms, and another division would give other shares.", "caution": "Some of these results are doubtful; see the notes after them.", "zero_of_the_shifts": "The blank only adds HfO₂ to HfO₂, which should shift nothing, yet its vacuum step lies 0.21 ± 0.05 V from that of the stack with no layer, for an unknown cause. So the zero of these shifts is unsure by about that much, and those from the blank were mostly more negative than the measured ones.", "threshold_shift_of_all_cells_V": {"mean": -0.239, "standard_error": 0.07, "cells": 127, "mean_from_the_stack_with_no_layer": -0.028}, "r2SCAN": {"vacuum_step_hafnia_less_silica_eV": -0.689, "slab_gap_eV": 3.93, "highest_filled_state_shares": {"Si": 0.0, "O": 0.96, "Hf": 0.04, "Sc": 0.0, "Nd": 0.0}, "lowest_empty_state_shares": {"Si": 0.03, "O": 0.55, "Hf": 0.32, "Sc": 0.01, "Nd": 0.09}, "threshold_shift_V": 0.087, "largest_force_left_eV_per_angstrom": 0.312, "dopants": {"Nd": {"effective_coordination_number": 4.89, "oxygen_bond_angstrom": 2.382, "share_of_its_oxygens_on_Si": 0.36, "share_of_its_oxygens_on_Hf": 0.82}, "Sc": {"effective_coordination_number": 4.8, "oxygen_bond_angstrom": 2.055, "share_of_its_oxygens_on_Si": 0.27, "share_of_its_oxygens_on_Hf": 0.82}}, "Si_O_Si_bridges": 43, "oxygens_on_one_Si": 11, "O_O_bonds": 0}, "structure_from_the_learned_potentials": {"cell_angstrom": [10.5, 10.5, 27.0], "elements": "Si Si O O O O O Si O O Si O O O Si O O O Si O O Si Si O O O O Si O O O O Si O Si O Si O Si O O O O O Si O Si Si Si O O Si Si O O O O O O Si O O O O O Si O Si Si O Si O O O O Hf O Hf Hf Hf O O O O O O Hf Hf Hf O O O Hf Hf Hf O O O O O Hf O O O O Hf Hf O O Hf O Hf O O O Hf Hf O O O Hf Hf O O Hf O Hf Hf O Hf O Hf O O O O O O O O O O O O Sc O O O O Nd Nd O O Sc", "tags": "0001110101000000110010010001101100011110110111111000000001011011000101102221221221121121121221121121222211112222121212121211112221221111111122221111111111", "positions_angstrom": [[7.484, 8.54, 5.984], [7.099, 0.85, 5.973], [1.597, 6.34, 5.642], [7.537, 1.387, 11.713], [5.848, 3.874, 11.972], [8.618, 9.626, 11.223], [4.735, 9.194, 8.651], [1.776, 7.772, 10.708], [6.748, 2.186, 5.107], [0.278, 0.587, 10.606], [2.865, 2.581, 6.11], [6.34, 3.605, 7.217], [8.898, 7.745, 6.031], [1.711, 3.65, 5.673], [1.023, 4.974, 6.284], [5.766, 0.5, 6.873], [3.284, 4.097, 12.467], [4.987, 6.249, 11.167], [5.43, 6.338, 5.748], [4.28, 2.982, 5.469], [7.55, 5.713, 11.982], [6.027, 9.98, 8.123], [9.657, 0.68, 7.803], [9.721, 2.854, 11.261], [5.428, 6.012, 7.363], [2.886, 7.628, 7.599], [1.308, 4.886, 7.886], [4.379, 3.179, 11.718], [1.815, 6.463, 9.823], [9.919, 5.189, 6.092], [6.743, 0.156, 9.449], [0.218, 2.29, 15.211], [6.574, 5.019, 8.0], [10.076, 2.051, 8.598], [5.82, 3.424, 5.676], [1.51, 2.996, 9.912], [7.13, 10.45, 11.016], [4.283, 1.664, 12.363], [0.851, 1.148, 14.171], [6.456, 7.503, 5.318], [2.938, 1.017, 10.299], [10.074, 5.322, 10.149], [7.07, 8.876, 7.533], [0.611, 10.009, 14.387], [6.264, 5.292, 11.087], [6.585, 4.832, 9.584], [8.795, 2.142, 12.439], [2.863, 0.815, 11.959], [9.957, 9.731, 10.276], [3.097, 2.569, 7.709], [2.08, 8.963, 5.513], [1.762, 10.338, 6.343], [2.645, 7.499, 5.994], [8.332, 1.097, 6.993], [2.472, 10.2, 7.787], [7.482, 9.965, 5.173], [10.321, 6.966, 8.043], [2.678, 8.895, 10.018], [4.007, 6.961, 5.305], [0.563, 5.831, 8.999], [2.952, 9.856, 12.608], [2.395, 1.121, 5.589], [9.472, 9.885, 8.764], [4.152, 3.212, 10.095], [0.201, 0.15, 6.673], [9.241, 6.435, 6.921], [7.943, 5.784, 7.613], [0.148, 2.165, 10.118], [3.154, 8.936, 8.521], [0.263, 8.419, 10.744], [2.936, 2.41, 9.362], [5.884, 4.93, 5.02], [5.521, 4.283, 19.963], [5.523, 7.783, 19.957], [8.048, 0.79, 20.157], [0.517, 7.861, 17.868], [8.046, 7.788, 20.154], [4.264, 0.783, 21.54], [5.464, 0.727, 17.856], [9.514, 4.285, 21.552], [2.794, 7.78, 20.147], [1.528, 6.226, 18.193], [1.701, 4.452, 15.799], [0.274, 0.796, 19.959], [1.647, 1.588, 12.759], [1.12, 2.472, 17.92], [4.266, 4.281, 21.546], [3.797, 5.958, 12.802], [1.919, 8.364, 13.987], [5.554, 2.535, 21.92], [8.98, 0.737, 16.956], [0.27, 4.283, 19.969], [9.514, 7.786, 21.541], [8.189, 6.045, 16.578], [9.865, 2.523, 16.993], [3.115, 2.529, 21.975], [7.887, 9.48, 14.468], [6.412, 2.519, 18.226], [0.306, 9.538, 21.903], [3.599, 1.175, 17.366], [1.683, 9.534, 20.436], [0.272, 7.782, 19.959], [2.798, 0.786, 20.15], [3.116, 9.531, 21.961], [3.599, 9.149, 15.02], [7.9, 9.62, 16.476], [5.604, 4.358, 17.724], [9.7, 1.051, 13.233], [8.365, 6.041, 21.974], [9.518, 0.787, 21.544], [5.525, 0.793, 19.961], [1.678, 2.533, 20.449], [4.104, 3.675, 16.736], [5.554, 9.534, 21.908], [8.467, 5.93, 14.56], [6.93, 6.036, 20.446], [2.718, 9.949, 16.657], [8.046, 4.286, 20.166], [6.688, 4.624, 16.003], [3.116, 6.036, 21.972], [5.53, 7.726, 17.846], [6.933, 9.538, 20.444], [1.49, 9.56, 18.257], [5.384, 5.931, 13.898], [6.967, 4.808, 13.998], [2.288, 1.071, 15.211], [4.263, 7.78, 21.536], [1.678, 6.03, 20.448], [8.367, 9.537, 21.972], [2.398, 2.744, 16.411], [0.305, 6.038, 21.92], [6.93, 2.537, 20.451], [6.898, 6.017, 18.294], [1.588, 8.052, 16.136], [6.804, 9.57, 18.308], [6.74, 7.762, 16.295], [6.23, 0.31, 16.054], [2.771, 6.57, 14.423], [9.209, 7.856, 17.018], [9.176, 4.386, 17.052], [8.366, 2.536, 21.98], [5.554, 6.035, 21.912], [0.306, 2.533, 21.923], [2.795, 4.282, 20.163], [2.619, 6.001, 16.414], [10.49, 7.698, 13.388], [6.082, 9.657, 11.876], [4.386, 6.162, 17.478], [4.289, 9.286, 17.689], [5.367, 10.102, 13.945], [9.837, 5.57, 12.39], [8.339, 3.378, 13.351], [2.323, 7.342, 12.139], [9.422, 9.389, 13.356]]}, "structure_after_r2SCAN": {"cell_angstrom": [10.5, 10.5, 27.0], "elements": "Si Si O O O O O Si O O Si O O O Si O O O Si O O Si Si O O O O Si O O O O Si O Si O Si O Si O O O O O Si O Si Si Si O O Si Si O O O O O O Si O O O O O Si O Si Si O Si O O O O Hf O Hf Hf Hf O O O O O O Hf Hf Hf O O O Hf Hf Hf O O O O O Hf O O O O Hf Hf O O Hf O Hf O O O Hf Hf O O O Hf Hf O O Hf O Hf Hf O Hf O Hf O O O O O O O O O O O O Sc O O O O Nd Nd O O Sc", "tags": "0001110101000000110010010001101100011110110111111000000001011011000101102221221221121121121221121121222211112222121212121211112221221111111122221111111111", "positions_angstrom": [[7.484, 8.54, 5.984], [7.099, 0.85, 5.973], [1.597, 6.34, 5.642], [7.468, 1.539, 11.62], [5.715, 4.081, 12.006], [8.553, 9.716, 11.209], [4.735, 9.194, 8.651], [1.707, 7.824, 10.644], [6.748, 2.186, 5.107], [0.22, 0.614, 10.602], [2.865, 2.581, 6.11], [6.34, 3.605, 7.217], [8.898, 7.745, 6.031], [1.711, 3.65, 5.673], [1.023, 4.974, 6.284], [5.766, 0.5, 6.873], [3.217, 4.25, 12.538], [4.836, 6.33, 10.997], [5.43, 6.338, 5.748], [4.28, 2.982, 5.469], [7.414, 5.923, 11.856], [6.027, 9.98, 8.123], [9.657, 0.68, 7.803], [9.679, 2.94, 11.21], [5.428, 6.012, 7.363], [2.886, 7.628, 7.599], [1.308, 4.886, 7.886], [4.263, 3.298, 11.744], [1.811, 6.494, 9.785], [9.919, 5.189, 6.092], [6.69, 0.172, 9.463], [0.145, 2.516, 14.999], [6.574, 5.019, 8.0], [10.076, 2.051, 8.598], [5.82, 3.424, 5.676], [1.489, 3.016, 9.907], [7.051, 10.555, 11.05], [4.184, 1.805, 12.354], [0.728, 1.294, 14.017], [6.456, 7.503, 5.318], [2.953, 1.043, 10.271], [10.074, 5.377, 10.16], [7.07, 8.876, 7.533], [0.512, 10.147, 14.272], [6.14, 5.415, 10.995], [6.544, 4.809, 9.573], [8.686, 2.32, 12.376], [2.855, 0.865, 11.954], [9.889, 9.778, 10.254], [3.097, 2.569, 7.709], [2.08, 8.963, 5.513], [1.762, 10.338, 6.343], [2.645, 7.499, 5.994], [8.332, 1.097, 6.993], [2.472, 10.2, 7.787], [7.482, 9.965, 5.173], [10.321, 6.966, 8.043], [2.645, 8.916, 10.016], [4.007, 6.961, 5.305], [0.562, 5.833, 8.998], [2.83, 9.889, 12.577], [2.395, 1.121, 5.589], [9.425, 9.885, 8.739], [4.066, 3.334, 10.12], [0.201, 0.15, 6.673], [9.241, 6.435, 6.921], [7.943, 5.784, 7.613], [0.126, 2.194, 10.124], [3.154, 8.936, 8.521], [0.198, 8.452, 10.671], [2.922, 2.439, 9.367], [5.884, 4.93, 5.02], [5.262, 4.616, 19.794], [5.264, 8.116, 19.787], [7.789, 1.123, 19.988], [0.301, 8.124, 17.702], [7.786, 8.121, 19.985], [4.005, 1.116, 21.371], [5.292, 1.049, 17.653], [9.255, 4.619, 21.383], [2.535, 8.113, 19.978], [1.277, 6.495, 18.107], [1.136, 4.653, 15.867], [0.015, 1.129, 19.79], [1.56, 1.664, 12.623], [0.954, 2.692, 17.74], [4.007, 4.614, 21.377], [3.709, 6.134, 12.712], [1.8, 8.472, 13.935], [5.295, 2.868, 21.751], [8.773, 1.251, 16.764], [0.011, 4.616, 19.8], [9.255, 8.119, 21.372], [7.93, 6.394, 16.454], [9.768, 3.006, 16.748], [2.856, 2.862, 21.806], [7.918, 9.569, 14.492], [6.079, 2.891, 18.002], [0.047, 9.871, 21.734], [3.469, 1.561, 17.132], [1.424, 9.867, 20.267], [0.013, 8.115, 19.789], [2.539, 1.119, 19.981], [2.856, 9.864, 21.792], [3.424, 9.258, 15.063], [7.817, 10.047, 16.438], [5.265, 4.736, 17.56], [9.57, 1.211, 13.186], [8.105, 6.374, 21.805], [9.259, 1.12, 21.374], [5.266, 1.126, 19.792], [1.419, 2.866, 20.28], [3.697, 4.24, 16.466], [5.295, 9.867, 21.739], [8.27, 6.191, 14.442], [6.671, 6.369, 20.276], [2.553, 10.263, 16.542], [7.787, 4.62, 19.997], [6.377, 4.972, 15.84], [2.857, 6.369, 21.802], [5.251, 8.084, 17.717], [6.674, 9.871, 20.275], [1.25, 9.838, 18.052], [5.383, 6.516, 13.676], [6.783, 5.093, 13.878], [2.128, 1.248, 15.073], [4.004, 8.114, 21.366], [1.419, 6.364, 20.279], [8.108, 9.87, 21.803], [2.17, 2.988, 16.184], [0.046, 6.371, 21.751], [6.671, 2.87, 20.282], [6.612, 6.35, 18.112], [1.327, 8.158, 15.981], [6.645, 9.882, 18.156], [6.417, 8.101, 16.092], [6.052, 0.431, 15.86], [2.715, 6.666, 14.38], [8.937, 8.176, 16.944], [8.893, 4.782, 16.962], [8.107, 2.869, 21.81], [5.295, 6.368, 21.743], [0.047, 2.866, 21.754], [2.536, 4.615, 19.994], [2.337, 6.119, 16.357], [10.379, 7.787, 13.285], [6.077, 9.758, 11.988], [4.091, 6.543, 17.442], [4.083, 9.696, 17.692], [5.533, 9.248, 14.134], [9.648, 5.7, 12.342], [8.237, 3.625, 13.231], [2.202, 7.392, 12.102], [9.357, 9.512, 13.276]]}, "notes_on_the_results": {"known_limit": "Where our DFT code holds a lanthanide's 4f shell in the core, it uses pslibrary's PAW files with an added f projector. That projector was set by agreement with VASP, so a repeat in VASP isn't wholly independent. "}, "run_times": ["melt and quench of 2 cells with the learned potential PET-MAD, 64 runs (154 atoms): 2,997 to 4,966 s each on 4 vCPUs (AMD EPYC, Intel Xeon).", "r²SCAN relaxation in our DFT code, 128 runs (154 atoms): 98 to 805 s each on 16 vCPUs (AMD EPYC, Intel Xeon).", "HSE06 single point in our DFT code, 4 runs (154 atoms): 372 to 585 s each on 16 vCPUs (AMD EPYC)."]}